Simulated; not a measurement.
{"formula": "Zr3ZnGa3", "space_group": "C2/m", "property": "relaxed structure and formation energy", "method": {"name": "r²SCAN", "program": "dft", "known_error": "On alloys and other crystals with few anions or none in our tests, it missed measured formation enthalpies by 0.05 eV per atom and volumes by 1.5% on average. Its competing phases and elements may have used any of our builds. Put on one zero, their energies agreed within 0.13 meV per atom in nine of ten, but about one magnetic run in fifty ended in another state."}, "notes": ["A learned potential took the relaxation's first steps, and DFT finished it. No distortion of lower symmetry was looked for, except any that an order of spins or orbitals brings, so the crystal may be unstable against one.", "The hull is built from a list of measured and predicted phases of these elements, in the same method. Most of those were relaxed by a learned potential and then loosely by DFT, which in a few left the potential's cell as it was.", "In our tests the cohesive energies of 22 transition metals missed by 0.4 eV per atom on average, and a compound carries its elements' errors in proportion.", "The states at the Fermi level are averaged over about 0.1 eV.", "A label such as Zr1 counts that element's sites, in the structure's order.", "The formation energy is relative to ω-Zr (lower in r²SCAN than its usual form), hcp Zn and α-Ga.", "Our list of phases has no other structure of this formula, so none was compared."], "structure": {"cell": {"a": 10.215, "b": 4.007, "c": 13.278, "beta": 109.22}, "sites": [["Zr", "4i", 0.0183, 0, 0.3738], ["Zr", "4i", 0.107, 0, 0.9219], ["Zr", "4i", 0.2398, 0, 0.2238], ["Zn", "4i", 0.2652, 0, 0.6128], ["Ga", "4i", 0.3693, 0, 0.4551], ["Ga", "4i", 0.3853, 0, 0.9263], ["Ga", "4i", 0.4805, 0, 0.7733]], "relaxed_in": "r²SCAN", "before_relaxation": {"source": "a calculated one from the Alexandria database", "space_group": "C2/m", "cell": {"a": 10.282, "b": 4.021, "c": 13.367, "beta": 109.09}, "sites": [["Zr", "4i", 0.0159, 0, 0.3727], ["Zr", "4i", 0.1078, 0, 0.9222], ["Zr", "4i", 0.2397, 0, 0.2239], ["Zn", "4i", 0.2671, 0, 0.6144], ["Ga", "4i", 0.3691, 0, 0.4557], ["Ga", "4i", 0.3845, 0, 0.9263], ["Ga", "4i", 0.4829, 0, 0.7742]]}}, "values": {"formation_energy_eV_per_atom": -0.642, "energy_above_hull_meV_per_atom": 12, "cohesive_energy_eV_per_atom": 4.51, "band_gap_eV": 0.0, "states_at_fermi_level_per_eV_per_atom": 0.44, "unenhanced_sommerfeld_coefficient_mJ_per_K2_per_mol_of_atoms": 1.05, "density_g_per_cm3": 7.1, "volume_Å3_per_atom": 18.33, "magnetic_order": "none", "dimensions_of_bonding": 3, "is_polar": false, "nearest_neighbours_Å": {"Zn–Ga": 2.43, "Ga–Ga": 2.51, "Zr–Ga": 2.8}, "neighbours": {"Zr1": "6 Ga (2 at 2.80, 2 at 2.93 and 2 at 2.96 Å), 3 Zn (2 at 2.95 and 1 at 2.96 Å) and 5 Zr at 3.47 to 3.71 Å [1 more Zn at 3.34 Å]", "Zr2": "7 Ga (2 at 2.81, 3 at 2.82 and 2 at 3.04 Å) and 8 Zr at 3.43 to 3.79 Å", "Zr3": "6 Ga at 2.82 to 3.02 Å, 2 Zn at 2.97 Å and 7 Zr at 3.43 to 3.79 Å", "Zn": "4 Ga (2 at 2.43, 1 at 2.51 and 1 at 2.64 Å) and 5 Zr (2 at 2.95, 1 at 2.96 and 2 at 2.97 Å)", "Ga1": "3 Zn (2 at 2.43 and 1 at 2.64 Å), 1 Ga at 2.54 Å and 5 Zr (1 at 2.92, 2 at 2.93 and 2 at 2.96 Å)", "Ga2": "2 Ga at 2.51 and 2.53 Å (97° apart) and 7 Zr (5 at 2.82 and 2 at 3.04 Å)", "Ga3": "1 Zn at 2.51 Å, 1 Ga at 2.53 Å and 7 Zr at 2.80 to 3.02 Å"}, "shortest_distances_of_other_pairs_Å": {"Zn–Zn": 3.53}, "lowest_mixture_of_other_formulas": [{"formula": "ZrGa", "space_group": "I4_1/amd", "share_of_atoms": 0.571, "formation_energy_eV_per_atom": -0.724, "structure_is_from": "the Materials Project"}, {"formula": "ZrZnGa", "space_group": "Pnma", "share_of_atoms": 0.429, "formation_energy_eV_per_atom": -0.561, "structure_is_by_analogy": true}], "energy_above_that_mixture_meV_per_atom": 12}, "notes_on_the_results": {"notes": ["The relaxed crystal is itself among the listed phases, one from Alexandria.", "No lower state came from starting with parallel or opposed spins."]}, "run_times": {"relaxation_and_ground_state": ["The learned potential PET-MAD, first guess at the structure, which DFT may not use (14 atoms): 15 s on 4 vCPUs (AMD EPYC).", "r²SCAN single point, 2 runs (14 atoms): 21 s (36 k-points, spin-polarised) and 27 s (144 k-points, light settings) on 4 vCPUs.", "r²SCAN single point, 10 runs (14 atoms): from 9 s to 18 s (both of those: 144 k-points, spin-polarised, light settings) on 16 vCPUs (AMD EPYC), summing to 2.1 min.", "r²SCAN relaxation (14 atoms, 144 k-points, 5 steps): 13 s on 16 vCPUs (AMD EPYC).", "r²SCAN single point with band energies (14 atoms, 200 k-points, bands at 253 k-points): 18 s on 16 vCPUs (AMD EPYC).", "Together these used 47 vCPU-minutes."]}}